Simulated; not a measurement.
{"step": "H2O* → OH* + H*", "covered_by": "acac*, 4 in the cell, or 2.3 a nm²", "abbreviations": {"acac": "acetylacetonate, C5H7O2"}, "face": "Mo(110)", "about": "Part of a network of reactions for the thermal atomic layer deposition of Mo on itself. The slab was cut from the crystal at rev-vdW-DF2's lattice (a = 3.149 Å), and is 6.7 Å thick, with its lowest 50% of atoms held. In rev-vdW-DF2's tests of this slab with Cl, CO and an adatom, a finer k-mesh than the energies' moved an energy of adsorption by up to 0.03 eV (1.5%), a wider cell (where the site was the same) by 0.02 eV (0.8%), and more held layers by 0.02 eV (0.9%), where the percentages are of those energies' mean size. ", "method": "Plane-wave PAW DFT in our DFT code. rev-vdW-DF2 made the structures and vibrations, from starts that learned potentials proposed, and r²SCAN+rVV10, optB88-vdW and RPBE are single points on those structures. optB88-vdW is close kin to rev-vdW-DF2, so their agreement shows little. RPBE has no dispersion, so it binds large fragments too weakly, to the slab and to each other. A star marks what is adsorbed. Energies are electronic, with no zero-point energy unless they say so. PET-MAD ran with D3 dispersion. The slab is Mo100, with its lowest 50 atoms held, in a cell of 1.75 nm² by 25 Å, with a dipole correction. Its k-mesh is 2×2 shifted for structures and 3×3 for energies, which are extrapolated from a Gaussian smearing of 0.2 eV. Each energy had a search for lower electronic states. rev-vdW-DF2's also tested for a magnet, and the other methods have spin only where it found one. In a bond or a structure the slab's atoms are marked (s) and the layer's (l), and z is from the slab's highest atom under the layer alone. Atoms count as bonded within 1.22 times the sum of their covalent radii plus 0.1 Å, and hollows of different stacking aren't told apart. Wavenumbers are with the slab held still, so by the reduced mass the stretch of a bond to one of its atoms is too low, by up to about half where that atom is much the lighter. The layer is held still too, so the stretch of a heavy atom's bond to one of its light atoms can be several times too low. The layer's copies are spectators, and whatever the equation names is added to them. Every structure has that same count, which stay whole on the slab but are arranged anew, and its energy is taken against the layer alone, as its own search arranged it, which needn't be the lowest way. What is added can squeeze the spectators into the rest of a small cell, which can cost more than on a wide face at this coverage. Only a metal atom that is added, bare or in a complex, may bond to spectators, and not if one of its ligands is their like. Any other bond to one counts as another species, and so as another step. Whether such a layer would form, or last at a process's temperature, isn't tested here. Each reactant and product is at its lowest found, in a cell of its own with the whole layer.", "the_layer_alone_in_rev-vdW-DF2": {"copies_by_their_bonds": {"C to 1 Mo (×2); C to 2 Mo; O to 2 Mo (×2)": 3, "C to 2 Mo (×3); O to 2 Mo; O to 3 Mo": 1}}, "search": "The learned potential PET-MAD began 18 scans and 40 guesses with the bonds half made, tried tops in 112 further arrangements of the spectators, and refined the lowest. DFT tried 3 of its lowest paths, and a lower one may exist. Moves between sites, of the spectators too, are taken to be faster than the step.", "known_errors": ["Against 15 barriers of small molecules on Ru, Rh, Ir and NiAl, derived from measurements (three are those of functionals that match molecular beams, one of them RPBE), the mean absolute error was 0.41 eV (46% of the mean size) in rev-vdW-DF2, 0.50 (55%) in r²SCAN+rVV10, 0.35 (39%) in optB88-vdW and 0.16 (18%) in RPBE. On average rev-vdW-DF2 put the 7 from the gas 0.56 eV (77%) too low, the 5 splittings on the surface 0.29 eV (31%) too low and the 3 recombinations 0.28 eV (22%) too high. In rev-vdW-DF2, 29 differences between them of over 0.2 eV (0.87 on average) were 58% off, and 86% had the right sign. So rev-vdW-DF2 missed our pass mark (0.2 eV and 25%, with differences under 50% off and 85% right in sign). RPBE met it. Trends between faces are barely tested. No measured case had a halogen, a precursor or a large ligand, or was on Mo or a silicide.", "That check is of clean faces. Among spectators only two values were checked, water's binding among O on Ru and CO's barrier to burning among O on Rh (with 0.44 of a layer, against the measured 0.5), and the mean absolute error was 0.18 eV (20% of the mean size) in rev-vdW-DF2, 0.33 (37%) in r²SCAN+rVV10, 0.18 (21%) in optB88-vdW and 0.27 (30%) in RPBE. These are too few for a pass.", "A lower arrangement may exist. A fragment that is no step's reactant has seldom had such a start.", "Of 161 random states and tops on covered faces, a search twice as long from another seed found one lower by over 0.1 eV for 29 (18%), by 1.12 eV at most, and only a higher one for 25. It found one for 1 of the 2 that had none.", "In 14 random cases with no spin in the narrower cells, VASP's r²SCAN+rVV10 gave the saddles' heights over their two ends within 0.008 eV of this program's on average (1.0% of their mean size), and 0.04 eV at worst."], "outcome": "The top is a saddle that was converged on DFT's forces, with a negative curvature along its mode. DFT relaxations from its two sides gave the structures before and after it. Those could stop at 0.05 eV/Å, so either may be a shelf and no true minimum.", "top_above_the_reactants_eV": {"covered": {"rev-vdW-DF2": 0.68, "r²SCAN+rVV10": 0.62, "optB88-vdW": 0.86, "RPBE": 0.91, "range": "0.29 eV, 38% of their mean size (0.24 eV without RPBE)"}, "clean": {"rev-vdW-DF2": 0.37, "r²SCAN+rVV10": 0.37, "optB88-vdW": 0.4, "RPBE": 0.54}}, "top_above_the_free_molecule_eV": {"covered": {"rev-vdW-DF2": -0.13, "r²SCAN+rVV10": -0.35, "optB88-vdW": 0.02, "RPBE": 0.63, "range": "0.98 eV, 347% of their mean size (0.37 eV without RPBE)", "signs": "differ, but only by RPBE's"}, "clean": {"rev-vdW-DF2": -0.31, "r²SCAN+rVV10": -0.43, "optB88-vdW": -0.28, "RPBE": 0.25}}, "top_above_the_products_eV": {"covered": {"rev-vdW-DF2": 1.76, "r²SCAN+rVV10": 1.9, "optB88-vdW": 1.81, "RPBE": 1.67, "range": "0.23 eV, 13% of their mean size (0.14 eV without RPBE)"}, "clean": {"rev-vdW-DF2": 1.81, "r²SCAN+rVV10": 1.95, "optB88-vdW": 1.86, "RPBE": 1.71}}, "reaction_energy_eV": {"covered": {"rev-vdW-DF2": -1.09, "r²SCAN+rVV10": -1.27, "optB88-vdW": -0.96, "RPBE": -0.75, "range": "0.52 eV, 51% of their mean size (0.31 eV without RPBE)", "signs": "agree"}, "clean": {"rev-vdW-DF2": -1.43, "r²SCAN+rVV10": -1.58, "optB88-vdW": -1.45, "RPBE": -1.17}}, "rise_of_the_top_from_the_clean_face_eV": {"rev-vdW-DF2": 0.18, "r²SCAN+rVV10": 0.07, "optB88-vdW": 0.3, "RPBE": 0.38, "range": "0.31 eV, 133% of their mean size (0.23 eV without RPBE)", "signs": "agree"}, "rates": {"about": "By transition-state theory, at kT/h over the highest in free energy of the top and the two sides, with no tunnelling, diffusion or count of equivalent paths. Where two fragments meet, a constant is per site, and is to be multiplied by both coverages. The adsorbate's atoms vibrate harmonically on a rigid slab, with imaginary modes and those under 50 cm⁻¹ raised to that, which understates the entropy of what is loosely bound. They leave out the layer's own vibrations and the entropy of its arrangements.", "°C": [200, 300, 400], "forward": {"rev-vdW-DF2_zero_point_change_to_the_top_eV": -0.2, "rev-vdW-DF2_prefactor_over_the_top_at_300_°C_per_s": "8.8e+12", "log10_rate_constant_per_s": {"rev-vdW-DF2": [7.8, 8.8, 9.5], "r²SCAN+rVV10": [8.4, 9.3, 9.9], "optB88-vdW": [5.9, 7.2, 8.1], "RPBE": [5.3, 6.7, 7.7], "range": [3.1, 2.6, 2.2], "range_without_RPBE": [2.5, 2.1, 1.8]}}, "backward": {"rev-vdW-DF2_zero_point_change_to_the_top_eV": -0.07, "rev-vdW-DF2_prefactor_over_the_top_at_300_°C_per_s": "2.1e+13", "log10_rate_constant_per_s": {"rev-vdW-DF2": [-4.8, -1.6, 0.7], "r²SCAN+rVV10": [-6.2, -2.7, -0.3], "optB88-vdW": [-5.4, -2.0, 0.3], "RPBE": [-3.8, -0.7, 1.4], "range": [2.4, 2.0, 1.7], "range_without_RPBE": [1.4, 1.1, 1.0]}}, "from_the_gas": {"about": "Of an ideal gas that is trapped at every collision, and then either leaves or takes this step, on 15 sites a nm². It assumes a free way to where the path begins, which may be a ready hole in the layer, so the real chance may be orders of magnitude lower.", "collisions_per_site_and_s_at_10_Pa": [19000.0, 17000.0, 16000.0], "log10_chance_per_collision_if_the_way_in_is_free": {"rev-vdW-DF2": [-0.6, -0.9, -1.1], "r²SCAN+rVV10": [0.0, 0.0, -0.1], "optB88-vdW": [-2.1, -2.2, -2.2], "RPBE": [-8.5, -7.5, -6.7], "range": [8.5, 7.5, 6.6], "range_without_RPBE": [2.1, 2.2, 2.1]}}}, "in_rev-vdW-DF2": {"apart": {"H2O*": "O to 1 Mo", "H*": "H to 3 Mo", "OH*": "O to 3 Mo"}, "along_the_path": {"before": {"eV_against_the_top_on_the_structures_mesh": -0.37, "parting_O1–H3_Å": 0.98, "bonded": "O to 1 Mo"}, "top": {"eV_against_the_top_on_the_structures_mesh": 0.0, "parting_O1–H3_Å": 1.19, "bonded": "O to 2 Mo; H to 1 Mo"}, "after": {"eV_against_the_top_on_the_structures_mesh": -1.56, "parting_O1–H3_Å": 2.33, "bonded": "O to 2 Mo; H to 3 Mo"}}, "at_the_top": {"bonds_to_the_slab_Å": {"O1–Mo(s)": [2.31, 2.35], "H3–Mo(s)": [2.08]}, "own_bonds_Å": {"O1–H2": 0.98, "O1–H3": 1.19}, "bader_charge_e": -0.36, "bader_charges_e": {"O1": -1.14, "H2": 0.55, "H3": 0.23}, "work_function_eV": {"the_layer_alone": 3.74, "with_it": 3.62}, "wavenumbers_cm-1": "1163i 161 188 309 441 529 967 1289 3447", "to_the_nearest_spectators_Å": ["H3–H(l) 2.32", "O1–H(l) 2.60", "H3–H(l) 2.69"], "structure_Å": "O1 0.00 0.00 1.76; H2 -0.35 -0.72 2.34; H3 -0.72 0.91 1.51; Mo(s) -1.38 -0.19 -0.12; Mo(s) 1.34 -0.26 -0.10; H(l) 0.12 2.38 3.10; H(l) 2.11 -0.86 3.02; H(l) -2.96 1.31 2.95"}}, "notes": ["Some of the clean face's values are from a cell of another width."], "doubts": ["The barrier to getting through the layer from the gas has no estimate here, and may be what limits this step."], "run_times": ["a search for a fragment's layers with the learned potential PET-MAD (212 atoms): 4,289 s on 16 vCPUs (AMD EPYC).", "anneals by molecular dynamics, and relaxations with a learned potential, and not DFT (156 atoms): 136 s on one shared H100.", "relaxations with a learned potential, and not DFT (156 atoms): 3 s on one shared H100.", "rev-vdW-DF2 relaxation of a slab in our DFT code, 5 runs (156 atoms): 498 to 811 s each on 16 vCPUs (AMD EPYC, Intel Xeon).", "a run of our DFT code that needed more memory, 3 runs (156 to 159 atoms): 304 to 446 s each on 16 vCPUs (AMD EPYC, Intel Xeon).", "rev-vdW-DF2 single point on a slab in our DFT code, with a search for lower electronic states, 3 runs (156 to 159 atoms): 286 to 485 s each on 32 vCPUs (AMD EPYC).", "a search for a fragment's poses with the learned potential PET-MAD (103 atoms): 180 s on 16 vCPUs (Intel Xeon).", "a search for a step's saddles with the learned potential PET-MAD, 2 runs (103 to 159 atoms): 1,016 to 2,983 s each on 16 vCPUs (AMD EPYC, Intel Xeon).", "a search for a fragment's poses among spectators with the learned potential PET-MAD (159 atoms): 746 s on 16 vCPUs (Intel Xeon).", "rev-vdW-DF2 search for a saddle and its ends in our DFT code, with the learned potential PET-MAD choosing the steps (159 atoms): 4,710 s on 16 vCPUs (Intel Xeon).", "r²SCAN+rVV10 single point on a slab in our DFT code, with a search for lower electronic states, 2 runs (156 to 159 atoms): 406 to 420 s each on 16 vCPUs (AMD EPYC).", "optB88-vdW single point on a slab in our DFT code, with a search for lower electronic states, 2 runs (156 to 159 atoms): 121 to 179 s each on 16 vCPUs (AMD EPYC).", "RPBE single point on a slab in our DFT code, with a search for lower electronic states, 2 runs (156 to 159 atoms): 91 to 149 s each on 16 vCPUs (AMD EPYC).", "rev-vdW-DF2 single point on a slab in our DFT code, with a search for lower electronic states (156 atoms): 78 s on 16 vCPUs (AMD EPYC).", "rev-vdW-DF2 force constants of an adsorbate by finite differences in our DFT code (159 atoms): 907 s on 16 vCPUs (Intel Xeon)."]}